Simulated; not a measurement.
{"formula": "Pd8GaSi2", "space_group": "C2/m", "property": "relaxed structure and formation energy", "method": {"name": "r²SCAN", "program": "dft", "known_error": "On alloys and other crystals with few anions or none in our tests, it missed measured formation enthalpies by 0.05 eV per atom and volumes by 1.5% on average. Its competing phases and elements may have used any of our builds. Put on one zero, their energies agreed within 0.13 meV per atom in nine of ten, but about one magnetic run in fifty ended in another state."}, "notes": ["A learned potential took the relaxation's first steps, and DFT finished it. No distortion of lower symmetry was looked for, except any that an order of spins or orbitals brings, so the crystal may be unstable against one.", "The hull is built from a list of measured and predicted phases of these elements, in the same method. Most of those were relaxed by a learned potential and then loosely by DFT, which in a few left the potential's cell as it was.", "In our tests the cohesive energies of 22 transition metals missed by 0.4 eV per atom on average, and a compound carries its elements' errors in proportion.", "The states at the Fermi level are averaged over about 0.1 eV.", "A label such as Pd1 counts that element's sites, in the structure's order.", "The formation energy is relative to fcc Pd (ferromagnetic in r²SCAN, unlike the real metal; the moments lower that metal by about 10 meV per Pd atom), α-Ga and diamond Si.", "Our list of phases has no other structure of this formula, so none was compared."], "values": {"formation_energy_eV_per_atom": -0.584, "energy_above_hull_meV_per_atom": 34, "cohesive_energy_eV_per_atom": 4.67, "band_gap_eV": 0.0, "states_at_fermi_level_per_eV_per_atom": 0.37, "unenhanced_sommerfeld_coefficient_mJ_per_K2_per_mol_of_atoms": 0.87, "density_g_per_cm3": 10.09, "volume_Å3_per_atom": 14.61, "magnetic_order": "none", "dimensions_of_bonding": 3, "is_polar": false, "nearest_neighbours_Å": {"Pd–Si": 2.35, "Pd–Ga": 2.51}, "neighbours": {"Pd1": "2 Si at 2.48 Å, 1 Ga at 2.67 Å and 9 Pd at 2.76 to 3.00 Å", "Pd2": "3 Si (1 at 2.39 and 2 at 2.57 Å), 1 Ga at 2.61 Å and 8 Pd at 2.77 to 2.88 Å [distorted cuboctahedron]", "Pd3": "3 Si (1 at 2.35 and 2 at 2.63 Å) and 8 Pd at 2.79 to 2.97 Å", "Pd4": "1 Si at 2.38 Å, 2 Ga at 2.51 Å and 8 Pd at 2.76 to 3.10 Å", "Ga": "8 Pd (4 at 2.51, 2 at 2.61 and 2 at 2.67 Å) [cube]", "Si": "9 Pd at 2.35 to 2.63 Å"}, "shortest_distances_of_other_pairs_Å": {"Ga–Ga": 3.96, "Si–Si": 3.96}, "lowest_mixture_of_other_formulas": [{"formula": "Pd3Si", "space_group": "Pnma", "share_of_atoms": 0.727, "formation_energy_eV_per_atom": -0.608, "structure_is_from": "the Materials Project"}, {"formula": "Pd2Ga", "space_group": "Pnma", "share_of_atoms": 0.273, "formation_energy_eV_per_atom": -0.645, "structure_is_from": "the Materials Project"}], "energy_above_that_mixture_meV_per_atom": 34}, "structure": {"cell": {"a": 14.546, "b": 3.955, "c": 5.91, "beta": 108.98}, "sites": [["Pd", "4i", 0.0942, 0, 0.4708], ["Pd", "4i", 0.1745, 0, 0.9654], ["Pd", "4i", 0.2999, 0, 0.6867], ["Pd", "4i", 0.4688, 0, 0.227], ["Ga", "2a", 0, 0, 0], ["Si", "4i", 0.3187, 0, 0.3059]], "relaxed_in": "r²SCAN", "before_relaxation": {"source": "a calculated one from the Alexandria database", "space_group": "C2/m", "cell": {"a": 14.603, "b": 4.003, "c": 5.967, "beta": 109.15}, "sites": [["Pd", "4i", 0.0949, 0, 0.4718], ["Pd", "4i", 0.1748, 0, 0.9651], ["Pd", "4i", 0.3021, 0, 0.6898], ["Pd", "4i", 0.4694, 0, 0.2283], ["Ga", "2a", 0, 0, 0], ["Si", "4i", 0.3187, 0, 0.3064]]}}, "notes_on_the_results": {"notes": ["No lower state came from starting with parallel spins."]}, "run_times": {"relaxation_and_ground_state": ["The learned potential PET-MAD, first guess at the structure, which DFT may not use (11 atoms): 11 s on 4 vCPUs (AMD EPYC).", "r²SCAN single point, 2 runs (11 atoms): 13 s (200 k-points, light settings) and 21 s (72 k-points, spin-polarised) on 4 vCPUs (AMD EPYC).", "r²SCAN single point, 3 runs (11 atoms): from 9 s (200 k-points, spin-polarised, light settings) to 14 s (588 k-points) on 16 vCPUs (AMD EPYC), summing to 33 s.", "r²SCAN relaxation, 2 runs (11 atoms): 15 s (240 k-points, 7 steps) and 20 s (588 k-points, 4 steps) on 16 vCPUs (AMD EPYC).", "r²SCAN single point with band energies (11 atoms, 336 k-points, bands at 404 k-points): 16 s on 16 vCPUs (AMD EPYC).", "Together these used 25 vCPU-minutes."]}}